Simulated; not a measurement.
{"formula": "Y6In2O", "space_group": "Fm-3m", "property": "Bader charges", "method": {"name": "r²SCAN, with Bader's analysis of the density", "program": "our DFT code", "known_error": "In our tests on over 100 crystals, our DFT code's and VASP's mean charges of an element differed by 0.01 e in the median, and by about 0.3 e at most, in perchlorates, where our DFT code's match a calculation with all the electrons."}, "notes": ["A Bader charge is not an oxidation state: in a salt it's usually smaller, and in an alloy it also counts how the atoms share the space.", "Our own script averages the atoms' charges, and gives any maximum of the density on a bond between two like atoms of a non-metal or metalloid to those atoms.", "Electrons between the atoms, as in an electride, count as an atom's unless the density has a maximum there."], "caution": "The crystal's structure or ground state is in some doubt; see the notes after the results.", "structure": {"cell": {"a": 9.701}, "sites": [["Y", "24e", 0.2492, 0, 0], ["In", "8c", 0.25, 0.25, 0.25], ["O", "4a", 0, 0, 0]], "relaxed_in": "r²SCAN", "starting_structure": "a calculated one from the Alexandria database"}, "values": {"mean_charges_e": {"Y": 1.13, "In": -2.36, "O": -1.61}, "mean_basin_volumes_Å3": {"Y": 20.6, "In": 43.9, "O": 13.4}, "electrons_outside_the_atoms_per_formula_unit": 0.45}, "ground_state": {"method": "r²SCAN", "program": "our DFT code", "energy_above_hull_meV_per_atom": 57, "magnetic_order": "ferromagnetic", "kind_of_order_is_decided_in_this_method": false}, "notes_on_the_results": {"notes": ["The density has maxima away from the nuclei, whose 0.45 electrons per formula unit belong to no atom.", "The remaining notes are on the crystal's structure and ground state.", "The magnetic order is undecided, since the lowest states are too close to rank with confidence. DFT often gives a metal weak moments that the real one lacks, so this one's may not be real."]}, "run_times": {"this_property": ["Our DFT code, r²SCAN single point with Bader charges (9 atoms, 432 k-points, spin-polarised): 43 s on 4 vCPUs (AMD EPYC)."]}}